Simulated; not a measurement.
{"formula": "KBiZn2Cl8", "space_group": "R-3", "property": "band gap", "method": {"name": "HSE06, without phonons or spin–orbit coupling, but for the values that name the coupling", "program": "dft", "known_error": "In our tests on 56 compounds of Tl, Pb or Bi, HSE06 without spin–orbit coupling missed the measured gap by 0.5 eV on average, and was usually too wide."}, "notes": ["HSE06's band edges were sought on its k-mesh, at points where the ground state's bands lie at or near their edges, and where its own levels pointed to a narrower gap. So a place that symmetry doesn't fix is usually taken from those bands, and is only rough.", "The change that spin–orbit coupling makes to the gap is from HSE06 made self-consistent with it.", "In our tests on 16 gaps under 4 eV, HSE06 with the coupling was 0.2 eV narrower than measured on average, and it can be 1 eV narrower in an ionic crystal.", "Coordinates of k are in the reciprocal axes of the conventional cell."], "values": {"band_gap_eV": 4.49, "gap_type": "indirect", "valence_top_at": "near k = (0.66, −0.33, 0.51)", "conduction_bottom_at": "zone-boundary point k = (0, 0, 1.5)", "least_direct_gap_eV": 4.65, "least_direct_gap_at": "near k = (0.59, −0.2, 0.64)", "band_gap_with_spin_orbit_eV": 3.43, "least_direct_gap_with_spin_orbit_eV": 3.48}, "structure": {"cell": {"a": 6.341, "c": 27.224}, "sites": [["K", "3a", 0, 0, 0], ["Bi", "3b", 0, 0, 0.5], ["Zn", "6c", 0, 0, 0.2548], ["Cl", "6c", 0, 0, 0.3349], ["Cl", "18f", 0.0091, 0.3177, 0.8911]], "relaxed_in": "r²SCAN+rVV10", "starting_structure": "a calculated one from the Alexandria database"}, "ground_state": {"method": "r²SCAN+rVV10", "program": "dft", "energy_above_hull_meV_per_atom": 44, "band_gap_eV": 3.73, "band_gap_with_spin_orbit_eV": 2.7, "magnetic_order": "none"}, "run_times": {"this_property": ["HSE06 single point with band energies, 2 runs (12 atoms): 24 s (16 k-points, bands at 3 k-points) and 25 s (25 k-points, bands at 5 k-points) on 16 vCPUs (Intel Xeon).", "HSE06+SOC single point with band energies (12 atoms, 16 k-points, bands at 3 k-points): 2.9 min on 16 vCPUs (Intel Xeon).", "Together these used 59 vCPU-minutes."]}}